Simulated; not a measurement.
{"material": "amorphous Sc₀.₆Al₀.₄O₀.₉₁N₀.₃₉ on 4H-SiC", "family": "amorphous insulators on GaN and silicon carbide", "design": {"channel": "4H-SiC", "host": "Sc", "guest": "Al", "share": 0.4, "nitrogen": 0.3}, "what": "one cell of amorphous Sc₀.₆Al₀.₄O₀.₉₁N₀.₃₉", "formula": "Al20Sc30N20O45", "method": "Quenched from the melt with the learned potential PET-MAD, which also gave the vibrations, and relaxed with its cell in r²SCAN (our DFT code). The gap with vibrations is from one snapshot, so its difference from the gap at rest is noisy. A gap is at Γ. It passes over one filled level for every 20 anions, and up to as many empty ones that are spread over fewer than ten atoms. Our DFT code is version 0.2.0, and VASP is version 6.6.1, in our patched build r10. PET-MAD gives forces in two ways, as the gradient of its energy and by a quicker direct prediction, which needn't agree with it. This cell was quenched with the gradient, and the glasses in the method's own check against measurements with the direct forces. The optical permittivity is from r²SCAN in VASP.", "check_against_measurements": {"summary": "Barriers for holes were compared with 18 photoemission values from three groups, mostly of simple oxides on GaN. A change of insulator within one group's values was 0.63 eV off, against 1.03 eV for predicting no change, but among the metal oxides alone it was hardly better than predicting no change. Barriers for electrons failed the same check (1.6 eV off, no better than no change), and oxynitrides, the interface's own dipole and the other properties are unchecked.", "properties": {"barrier for holes": {"bar": "missed, with an error in a change of 0.63 eV, where 0.5 was allowed and predicting no change gives 1.03", "least_change_taken_as_resolved": "0.65 eV"}}, "failed": {"barrier for electrons": "an error in a change of 1.63 eV, against a bar of 0.50 and 1.60 for predicting no change"}}, "known_limit": "Against 12 measured cases on GaN and SiC, ten of this method's conduction edges were within about 0.8 eV, as often high as low. MgO's was about 3 eV too low, and that of an oxide of Al and Ti 1.5 eV too high. So a change in the barrier for electrons between insulators was no better than predicting none.", "caveats": ["By our own rule, a cell is partly crystallised if its cations' strongest Bragg peak is over half a perfect crystal's. Glassy ones have 0.15 to 0.4 of it, and some lie between.", "The hybrid's gaps of these glasses can miss those of real films by about 2 eV either way. Silica's is 9.9 eV against a measured 8.9 (Afanas'ev and Stesmans, 2000), and MgO's barriers on GaN are 2.3 eV for holes and 0.1 for electrons, against a measured 1.2 and 2.8 (Supardan and colleagues, 2019)."], "quench_ps": 13.8, "partly_crystallised": false, "density_g_cm3": 3.457, "optical_permittivity_zz": 4.423, "gap_ev": {"r2scan": 3.13, "hse06": 4.038, "dielectric_dependent_pbe0": 4.593, "dielectric_dependent_pbe0_with_vibrations": 4.435}, "cations": {"Al": {"anions_around": 4.25, "median_bond_angstrom": 1.832}, "Sc": {"anions_around": 5.6, "median_bond_angstrom": 2.149}}, "largest_force_left_ev_angstrom": 0.027, "structure_from_learned_potential": {"lattice_angstrom": [[11.177, 0.0, 0.0], [0.0, 11.177, 0.0], [0.0, 0.0, 11.177]], "sites_fractional": [["N", 0.1794, 0.8941, 0.6485], ["O", 0.4459, 0.9976, 0.988], ["Sc", 0.6806, 0.9674, 0.5927], ["N", 0.5694, 0.553, 0.7485], ["Sc", 0.1963, 0.4777, 0.5829], ["Al", 0.5647, 0.0194, 0.8643], ["Al", 0.633, 0.7303, 0.9728], ["Sc", 0.459, 0.636, 0.1277], ["N", 0.2567, 0.4009, 0.4377], ["Sc", 0.4952, 0.1077, 0.1415], ["O", 0.7413, 0.1506, 0.2962], ["Sc", 0.4846, 0.1851, 0.6674], ["Sc", 0.3246, 0.8475, 0.255], ["O", 0.8625, 0.5333, 0.7554], ["Al", 0.692, 0.5443, 0.8575], ["Sc", 0.8074, 0.8729, 0.8407], ["Al", 0.3897, 0.842, 0.9733], ["O", 0.8784, 0.5771, 0.1075], ["O", 0.2531, 0.6403, 0.5555], ["Al", 0.8608, 0.6541, 0.6404], ["O", 0.7079, 0.0307, 0.7688], ["Al", 0.5955, 0.836, 0.29], ["O", 0.5622, 0.1864, 0.8589], ["Al", 0.5067, 0.3515, 0.243], ["O", 0.9528, 0.0368, 0.2345], ["O", 0.4868, 0.9651, 0.26], ["Al", 0.1006, 0.634, 0.2359], ["Sc", 0.8586, 0.7117, 0.24], ["O", 0.2991, 0.5807, 0.7879], ["O", 0.9801, 0.6032, 0.3368], ["N", 0.5859, 0.2874, 0.1136], ["O", 0.2586, 0.1366, 0.7911], ["O", 0.2212, 0.689, 0.3208], ["Al", 0.737, 0.2127, 0.1416], ["O", 0.1329, 0.5021, 0.1576], ["O", 0.4826, 0.7279, 0.9154], ["N", 0.7688, 0.6921, 0.8902], ["O", 0.034, 0.7744, 0.179], ["O", 0.0126, 0.7144, 0.6266], ["Sc", 0.1667, 0.7727, 0.482], ["Sc", 0.9271, 0.4638, 0.4423], ["Sc", 0.5423, 0.3673, 0.954], ["Sc", 0.2619, 0.3803, 0.1118], ["Sc", 0.1821, 0.0295, 0.4881], ["N", 0.5902, 0.1108, 0.5337], ["O", 0.5796, 0.8691, 0.4631], ["O", 0.1046, 0.2527, 0.1339], ["N", 0.2692, 0.8777, 0.8676], ["Sc", 0.7631, 0.4063, 0.6514], ["O", 0.2116, 0.1539, 0.349], ["Sc", 0.341, 0.5459, 0.3715], ["Al", 0.3146, 0.2524, 0.4175], ["Sc", 0.67, 0.2436, 0.4338], ["O", 0.4691, 0.0027, 0.7337], ["N", 0.6071, 0.5448, 0.0153], ["O", 0.4172, 0.7756, 0.6827], ["O", 0.8311, 0.3452, 0.1776], ["O", 0.3223, 0.1833, 0.1099], ["Sc", 0.4423, 0.7527, 0.5056], ["Al", 0.338, 0.9117, 0.718], ["O", 0.7946, 0.8057, 0.6391], ["Sc", 0.751, 0.2003, 0.8493], ["O", 0.0211, 0.4512, 0.5882], ["Sc", 0.4567, 0.0282, 0.4344], ["O", 0.6089, 0.7899, 0.1207], ["O", 0.8361, 0.1925, 0.0049], ["N", 0.0153, 0.4419, 0.9301], ["O", 0.8422, 0.2956, 0.4949], ["Sc", 0.1677, 0.7324, 0.7554], ["O", 0.4745, 0.7212, 0.3022], ["N", 0.7938, 0.549, 0.529], ["N", 0.0743, 0.1399, 0.611], ["Sc", 0.7216, 0.4853, 0.1552], ["Al", 0.8259, 0.0198, 0.3322], ["O", 0.7102, 0.6219, 0.2745], ["O", 0.4551, 0.2242, 0.331], ["Al", 0.4469, 0.6543, 0.7795], ["O", 0.9396, 0.9615, 0.7529], ["N", 0.3228, 0.8921, 0.4484], ["O", 0.6451, 0.8935, 0.9303], ["Sc", 0.9576, 0.0685, 0.0527], ["Al", 0.9179, 0.1767, 0.5783], ["Al", 0.3068, 0.4238, 0.8116], ["Sc", 0.9344, 0.6094, 0.9344], ["Al", 0.1918, 0.1322, 0.1962], ["Al", 0.2157, 0.2121, 0.6599], ["Al", 0.0573, 0.9178, 0.263], ["N", 0.047, 0.9036, 0.4236], ["N", 0.3196, 0.758, 0.0929], ["N", 0.1931, 0.9665, 0.1839], ["Sc", 0.957, 0.8911, 0.5888], ["Al", 0.7175, 0.9197, 0.0961], ["O", 0.0612, 0.7319, 0.8984], ["N", 0.3983, 0.4694, 0.2066], ["Sc", 0.1489, 0.8465, 0.0211], ["N", 0.758, 0.8825, 0.2666], ["N", 0.3346, 0.1576, 0.5539], ["O", 0.6081, 0.3507, 0.5818], ["O", 0.7063, 0.3792, 0.8483], ["N", 0.1025, 0.0292, 0.9607], ["Al", 0.5057, 0.4658, 0.6274], ["Sc", 0.9891, 0.3921, 0.0994], ["O", 0.1831, 0.3577, 0.7318], ["O", 0.663, 0.0671, 0.0946], ["O", 0.8675, 0.2542, 0.7172], ["Sc", 0.9993, 0.386, 0.7689], ["O", 0.3523, 0.3862, 0.9537], ["O", 0.6328, 0.3995, 0.3287], ["Sc", 0.1042, 0.016, 0.7751], ["Sc", 0.6437, 0.5529, 0.4223], ["Sc", 0.277, 0.0812, 0.9553], ["O", 0.8419, 0.0404, 0.5059], ["O", 0.4069, 0.3643, 0.703], ["O", 0.8582, 0.9212, 0.017], ["N", 0.4796, 0.5648, 0.4988]]}, "structure_after_r2scan": {"lattice_angstrom": [[11.281, -0.017, -0.065], [-0.017, 10.877, -0.043], [-0.065, -0.043, 11.307]], "sites_fractional": [["N", 0.1796, 0.8989, 0.6489], ["O", 0.4477, 1.0, 0.9913], ["Sc", 0.6885, 0.9585, 0.5901], ["N", 0.5652, 0.5602, 0.7452], ["Sc", 0.1753, 0.484, 0.5644], ["Al", 0.5671, 0.0205, 0.8673], ["Al", 0.6315, 0.7356, 0.9749], ["Sc", 0.4597, 0.6352, 0.1281], ["N", 0.2546, 0.4007, 0.4344], ["Sc", 0.4986, 0.1047, 0.1415], ["O", 0.7403, 0.149, 0.3056], ["Sc", 0.488, 0.1859, 0.6681], ["Sc", 0.3215, 0.8448, 0.2547], ["O", 0.8827, 0.5325, 0.7447], ["Al", 0.6767, 0.5478, 0.8602], ["Sc", 0.8127, 0.8757, 0.8466], ["Al", 0.3859, 0.8445, 0.9742], ["O", 0.8734, 0.5685, 0.0977], ["O", 0.2674, 0.6364, 0.5419], ["Al", 0.8753, 0.6456, 0.6276], ["O", 0.7049, 0.0269, 0.7672], ["Al", 0.5969, 0.8332, 0.2874], ["O", 0.5713, 0.1891, 0.872], ["Al", 0.5074, 0.353, 0.2474], ["O", 0.9517, 0.038, 0.2399], ["O", 0.4856, 0.9633, 0.2601], ["Al", 0.0969, 0.6285, 0.2367], ["Sc", 0.8591, 0.7067, 0.2322], ["O", 0.3, 0.5932, 0.7904], ["O", 0.9752, 0.593, 0.3296], ["N", 0.5923, 0.2946, 0.1203], ["O", 0.2501, 0.1514, 0.7927], ["O", 0.2176, 0.6875, 0.3179], ["Al", 0.7407, 0.2139, 0.1552], ["O", 0.1285, 0.4978, 0.153], ["O", 0.4851, 0.7409, 0.9112], ["N", 0.7645, 0.6906, 0.8904], ["O", 0.031, 0.7699, 0.1782], ["O", 0.0283, 0.7035, 0.6183], ["Sc", 0.1719, 0.7728, 0.4836], ["Sc", 0.908, 0.4457, 0.423], ["Sc", 0.5374, 0.3653, 0.959], ["Sc", 0.2611, 0.3813, 0.107], ["Sc", 0.1822, 0.0323, 0.4898], ["N", 0.5884, 0.1008, 0.5375], ["O", 0.5848, 0.858, 0.4596], ["O", 0.0968, 0.2411, 0.1342], ["N", 0.2661, 0.8821, 0.8688], ["Sc", 0.765, 0.4053, 0.6489], ["O", 0.2197, 0.1499, 0.3473], ["Sc", 0.3419, 0.5462, 0.3716], ["Al", 0.3184, 0.2524, 0.4184], ["Sc", 0.6597, 0.2408, 0.4387], ["O", 0.4596, 0.0142, 0.7483], ["N", 0.5989, 0.5478, 0.0137], ["O", 0.4191, 0.7858, 0.6808], ["O", 0.8358, 0.3481, 0.2022], ["O", 0.3225, 0.186, 0.1126], ["Sc", 0.4418, 0.7497, 0.5087], ["Al", 0.3346, 0.9181, 0.7213], ["O", 0.8089, 0.7975, 0.6345], ["Sc", 0.7554, 0.206, 0.8584], ["O", 0.0079, 0.4335, 0.5639], ["Sc", 0.4563, 0.0268, 0.4335], ["O", 0.6082, 0.7918, 0.1219], ["O", 0.8396, 0.2043, 0.0185], ["N", 0.0114, 0.4287, 0.9264], ["O", 0.8286, 0.2867, 0.5014], ["Sc", 0.1665, 0.7352, 0.762], ["O", 0.4742, 0.7154, 0.3007], ["N", 0.7908, 0.5448, 0.5224], ["N", 0.0739, 0.1468, 0.6113], ["Sc", 0.7177, 0.4807, 0.1518], ["Al", 0.8286, 0.0179, 0.3366], ["O", 0.709, 0.621, 0.2655], ["O", 0.4593, 0.2238, 0.3369], ["Al", 0.4466, 0.6639, 0.7786], ["O", 0.9402, 0.9646, 0.7513], ["N", 0.3229, 0.8911, 0.447], ["O", 0.654, 0.9011, 0.9384], ["Sc", 0.9695, 0.0818, 0.062], ["Al", 0.9153, 0.1745, 0.5826], ["Al", 0.3074, 0.4311, 0.8057], ["Sc", 0.9299, 0.6013, 0.9255], ["Al", 0.1958, 0.1298, 0.1968], ["Al", 0.218, 0.2207, 0.6566], ["Al", 0.0545, 0.9154, 0.265], ["N", 0.0486, 0.9022, 0.4242], ["N", 0.32, 0.7563, 0.0914], ["N", 0.1864, 0.9617, 0.1833], ["Sc", 0.9636, 0.8895, 0.589], ["Al", 0.7251, 0.9218, 0.0992], ["O", 0.055, 0.7328, 0.8963], ["N", 0.3959, 0.4667, 0.2046], ["Sc", 0.1445, 0.8477, 0.0228], ["N", 0.7603, 0.879, 0.2673], ["N", 0.3355, 0.1585, 0.5552], ["O", 0.6063, 0.3416, 0.5938], ["O", 0.7086, 0.3859, 0.8512], ["N", 0.1058, 0.0343, 0.9604], ["Al", 0.506, 0.4645, 0.628], ["Sc", 0.983, 0.3883, 0.0977], ["O", 0.1845, 0.3753, 0.7171], ["O", 0.6665, 0.0698, 0.1043], ["O", 0.8668, 0.2509, 0.7208], ["Sc", 0.0022, 0.3817, 0.7613], ["O", 0.3483, 0.3869, 0.9486], ["O", 0.6305, 0.4017, 0.3357], ["Sc", 0.1022, 0.0237, 0.7758], ["Sc", 0.642, 0.565, 0.4181], ["Sc", 0.2783, 0.0879, 0.9504], ["O", 0.844, 0.0339, 0.5084], ["O", 0.4097, 0.3632, 0.708], ["O", 0.8647, 0.9285, 0.0212], ["N", 0.4833, 0.5596, 0.4969]]}, "run_times": ["r²SCAN and HSE06 on the channel's crystal in our DFT code (8 atoms): 8 s on 16 vCPUs (Intel Xeon).", "melt and quench of the insulator on the channel with PET-MAD, 10 runs (289 atoms): 1,029 to 3,092 s each on 16 vCPUs (AMD EPYC, Intel Xeon).", "r²SCAN relaxation of the stack in our DFT code, 10 runs (385 atoms): 173 to 408 s each on 16 vCPUs (AMD EPYC, Intel Xeon).", "melt, quench and vibrations of the glass with PET-MAD, on its energy's gradient, 6 runs (115 atoms): 3,860 to 3,958 s each on 4 vCPUs (AMD EPYC).", "r²SCAN relaxation of the glass in our DFT code, 6 runs (115 atoms): 94 to 267 s each on 16 vCPUs (AMD EPYC).", "levels of the glass in our DFT code, once with HSE06 and twice with dielectric-dependent PBE0, 6 runs (115 atoms): 225 to 533 s each on 16 vCPUs (AMD EPYC)."]}